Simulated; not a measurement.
{"formula": "SrS2", "space_group": "I4/mcm", "property": "surface energy and band edges", "of": {"face": "(1 1 2)", "termination": "S, with Sr2S2 at 0.70 Å beneath it as cut"}, "method": {"name": "r²SCAN on a slab, with HSE06 for the band edges that are marked so", "program": "our DFT code", "known_error": "In our tests on ten faces, ionisation energies were on average 0.4 eV off in HSE06 and 0.8 in r²SCAN, and up to 1.1 and 1.7 too low (MgO), and seven faces' affinities 0.3 and 0.4 eV off on average, and up to 0.9 and 1.2; the surface energy is untested."}, "notes": ["The cut breaks 15.9 Sr–S (3.10 Å) bonds per nm², for the two new faces together.", "The slab is bare and stoichiometric. A learned potential (PET-OMat) chose its cut and starting positions, from which r²SCAN relaxed it, with its middle held. A reconstruction may have been missed.", "The remaining notes are on the crystal's structure and ground state.", "The measured crystal that matches it was made under high pressure, and may be only metastable at normal pressure.", "The gap in r²SCAN is typically 20 to 30% too narrow, by our tests."], "caution": "The crystal's structure or ground state is in some doubt; see the notes after the results.", "structure": {"cell": {"a": 6.128, "c": 7.683}, "sites": [["Sr", "4a", 0, 0, 0.25], ["S", "8h", 0.1218, 0.6218, 0]], "relaxed_in": "r²SCAN", "starting_structure": "a measured one from the Crystallography Open Database", "slab": {"atoms": 42, "thickness_A": 20.1, "surface_cell": {"a": 5.79, "b": 8.67, "gamma": 90.0}}}, "values": {"surface_energy_J_per_m2": 0.6, "ionisation_energy_eV": 4.0, "electron_affinity_eV": 2.33, "ionisation_energy_hse06_eV": 4.38, "electron_affinity_hse06_eV": 2.03, "gap_at_face_eV": 1.67, "tensile_surface_stress_averaged_over_directions_N_per_m": 0.6, "outer_atoms_move_out_from_slab_middle_A": {"S": -0.01}}, "ground_state": {"method": "r²SCAN", "program": "our DFT code", "energy_above_hull_meV_per_atom": 22, "magnetic_order": "none"}, "notes_on_the_results": {"notes": ["Another cut of this face gives 0.57 J/m².", "The remaining notes are on the crystal's structure and ground state.", "Only estimates put some other structures of this formula higher, so one may still be lower. They rest partly on a stored DFT result in ABINIT's r²SCAN, shifted by a fit to the scale of our DFT code's r²SCAN, and partly on a structure that a learned potential relaxed, and DFT didn't."]}, "run_times": {"this_property": ["The learned potential PET-OMat, first guess at the structure, which DFT may not use (6 atoms): 8 s on 4 vCPUs (Intel Xeon).", "The learned potential PET-OMat, screening and relaxations of candidate slabs, 3 runs (at most 128 atoms): from 29 s (1 face) to 5.2 min (13 faces) on 16 vCPUs, summing to 6.2 min.", "Our DFT code, r²SCAN relaxation in a fixed cell, 10 runs (cell with vacuum): from 11 s (30 atoms, 9 k-points, 4 steps) to 48 s (60 atoms, 6 k-points, 4 steps) on 16 vCPUs (AMD EPYC), summing to 3.8 min.", "Our DFT code, r²SCAN single point, 10 runs (cell with vacuum): from 10 s (30 atoms, 12 k-points) to 39 s (60 atoms, 12 k-points) on 16 vCPUs (AMD EPYC), summing to 3.2 min.", "Our DFT code, r²SCAN single point, 8 runs: from 5 s (6 atoms, 96 k-points) to 33 s (36 atoms, 4 k-points, cell with vacuum) on 4 vCPUs (AMD EPYC), summing to 2.4 min.", "Our DFT code, r²SCAN single point with band energies, 5 runs (12 k-points, cell with vacuum): from 40 s (42 atoms, bands at 20 k-points) to 1.8 min (60 atoms, bands at 14 k-points) on 16 vCPUs (AMD EPYC), summing to 4.8 min.", "Our DFT code, r²SCAN single point with band energies (6 atoms, 75 k-points, bands at 1 k-point): 6 s on 4 vCPUs (AMD EPYC).", "Our DFT code, HSE06 single point with band energies (6 atoms, 75 k-points, bands at 4 k-points): 12 s on 16 vCPUs (AMD EPYC).", "Our DFT code, HSE06 single point, 5 runs (cell with vacuum): from 2.3 min (30 atoms, 4 k-points) to 13 min (30 atoms, 6 k-points) on 16 vCPUs (AMD EPYC), summing to 33 min.", "Together these used 14 vCPU-hours.", "These runs were for 5 cuts of its faces together."]}}